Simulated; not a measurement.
{"property": "hyperfine couplings of a paramagnetic defect, as ESR and ENDOR would see them", "host": "zinc-blende GaP", "formula": "GaP", "defect": "Si on a site of Ga next to Si on a site of Ga", "symbol": "Si_Ga–Si_Ga", "charge": 1, "spin_S": "1/2", "method": "Every coupling is calculated by DFT, and not measured, in the plane-wave PAW program VASP 6.6.1 (a patched build), with the tensors as in Szász, Hornos, Marsman and Gali (Phys. Rev. B 88, 075202). Each is under its method's name: the screened hybrid HSE06; DD-PBE0, an unscreened hybrid with a share of 1/ε∞ = 0.107 of exact exchange (with ε∞ from r²SCAN in our DFT code); the meta-GGA r²SCAN; or the GGA PBEsol. With less exact exchange a trapped carrier tends to spread further. The cell has 216 sites, on r²SCAN's lattice from our DFT code, with one mean-value k-point, a cutoff of 280 eV and the PAW files Ga_GW, P_GW and Si_GW. The starting structure and the spin came from an earlier search over sites, shapes and spins, in r²SCAN and HSE06 in our DFT code. HSE06 relaxed it at that spin, aiming at forces under 0.05 eV/Å. Each method was then made self-consistent at that one structure and spin, from HSE06's orbitals. To show the one k-point's error, which is probably smaller in the hybrids, PBEsol was also run on a 2×2×2 Monkhorst–Pack mesh. It leaves out the frozen core's polarisation at Ga, P and Si. No quadrupole coupling is given for Ga, as the field gradient there depends too much on the PAW file or on spin–orbit coupling. The calculation is scalar-relativistic, with no spin–orbit coupling, and so has no g shift and no orbital term. It has no vibrations either. Nuclear spins, moments and abundances are from EasySpin's table, after Stone (IAEA INDC(NDS)-0658 and 0650).", "lab_check": "For nuclei other than transition-metal guests' own, the method passed its check against 73 measured couplings of 45 centres: HSE06's median error in a coupling's size was 7%, with 65 within 30%. DD-PBE0's was 7%, r²SCAN's 10% and PBEsol's 19%. HSE06's median error in 16 measured quadrupole couplings' sizes was 8%, and 58 of 71 centres had the point group of their source's model. Signs weren't checked, and many of the measured values were read from abstracts or from others' tables. Another 8 measured centres have no finished calculation.", "known_error": "In tests in HSE06 on a few centres, the largest coupling of the atom with the most spin changed by up to 7% in a cell twice as large (5 centres, in SiC, AlN, Si₃N₄ and HfO₂), by up to 3% with a higher cutoff and finer grids (9 centres), and by under 1% when relaxed further (10). In the first two of those tests, weaker couplings changed by up to 11% and 6%. All of those were at the Γ point. For five more centres in smaller cells of InGaZnO₄, In₂O₃ and ZnO, three of them at a mean-value point, the higher cutoff and finer grids changed none by over 4%. In narrower gaps the spin reaches further, and the errors are larger: for Se⁺ in Si, in PBEsol, 512 sites on a mesh changed the nearest Si's coupling by about 20%, and a weaker one by over a factor of two. Each PAW file was tested on a few small radicals or free ions, against all-electron X2C in PySCF in the same functional, with the coupling's operator by our own code. Each isotope below has VASP's error in a for the worst test with s-like spin, and for the worst with pure p or d spin, whose a comes from polarisation alone, where there was such a test. Those errors are percentages of the all-electron HSE06 value, and a positive one lies on the side away from zero. With p or d spin, much of r²SCAN's and PBEsol's difference from HSE06 in a is this error in the core's treatment, so b and the atoms' spins compare the functionals more fairly. The field gradients weren't tested in that way. Quadrupole couplings of B, Zn, Ga, Ge and In may be somewhat off. Searching 61 defects again, with three times the random moves, found a lower state at 7 of their 183 stable charges (4%).", "definitions": "Couplings are for H = S·A·I, with the state's whole spin S, and include the sign of the isotope's magnetic moment. The isotropic part a is the contact term. The axial part b is half of the dipolar principal value of largest size, so an axial tensor has a + 2b along its axis and a − b across it. At g = 2, 28.0 MHz splits a line by 1 mT. Vzz is the electric field gradient's principal value of largest size, and η is |Vxx − Vyy|/|Vzz|. In the methods other than HSE06, b and Vzz are from the principal values whose axes lie nearest to HSE06's. An atom's spin is the net spin, in electrons, of all the space that is nearer to it than to any other atom, so a vacancy's is shared among its neighbours. The parts by angular momentum are those within its PAW sphere, which misses much of a diffuse orbital and can take in some of a neighbour's. Places are in Å from the defect's middle. They and the axes are in the Cartesian frame of the primitive cell below. A small v is a vacancy.", "structure_in_HSE06": {"in_words": "One Si lies on a 4-fold site of Ga, with 4 P at 2.28 to 2.31 Å. One Si lies on a 4-fold site of Ga, with 4 P at 2.27 to 2.30 Å. Those two atoms are 3.98 Å apart.", "atoms_as_element_x_y_z_spin": ["Si 0.00 -1.41 -1.41 0.17", "Si 0.00 1.41 1.41 0.17", "P 1.25 2.75 2.75 0.07", "P 1.25 -2.75 -2.75 0.07", "P -1.34 0.08 2.69 0.01", "P -1.34 -2.69 -0.08 0.01", "P -1.34 -0.07 -2.69 0.01", "P -1.34 2.69 0.08 0.01", "P 1.16 0.00 0.00 0.13"]}, "spin_on_all_atoms_by_element": {"HSE06": {"Ga": 0.23, "P": 0.43, "Si": 0.34}, "DD-PBE0": {"Ga": 0.25, "P": 0.43, "Si": 0.32}, "r²SCAN": {"Ga": 0.23, "P": 0.43, "Si": 0.33}, "PBEsol": {"Ga": 0.29, "P": 0.44, "Si": 0.28}, "PBEsol on the mesh": {"Ga": 0.27, "P": 0.43, "Si": 0.29}}, "isotopes": {"²⁹Si": {"I": "1/2", "γ/2π_MHz/T": -8.465, "natural_abundance_percent": 4.6832, "tests_on_radicals": {"with s-like spin": {"all_electron_a_in_HSE06_MHz": -416, "VASP's_error_percent": {"HSE06": 1, "r²SCAN": -5, "PBEsol": 2}}, "with pure p spin": {"all_electron_a_in_HSE06_MHz": -145, "VASP's_error_percent": {"HSE06": 3, "r²SCAN": -15, "PBEsol": 8}}, "VASP's_error_in_b_in_HSE06_percent": -1}}, "³¹P": {"I": "1/2", "γ/2π_MHz/T": 17.251, "natural_abundance_percent": 100.0, "tests_on_radicals": {"with s-like spin": {"all_electron_a_in_HSE06_MHz": 1159, "VASP's_error_percent": {"HSE06": 2, "r²SCAN": -4, "PBEsol": 3}}, "with pure p spin": {"all_electron_a_in_HSE06_MHz": 131, "VASP's_error_percent": {"HSE06": 14, "r²SCAN": -21, "PBEsol": 31}}, "VASP's_error_in_b_in_HSE06_percent": -1}}, "⁶⁹Ga": {"I": "3/2", "γ/2π_MHz/T": 10.248, "Q_barn": 0.171, "natural_abundance_percent": 60.108, "tests_on_radicals": {"with s-like spin": {"all_electron_a_in_HSE06_MHz": 1783, "VASP's_error_percent": {"HSE06": 1, "r²SCAN": -4, "PBEsol": 1}}, "with pure p spin": {"all_electron_a_in_HSE06_MHz": -310, "VASP's_error_percent": {"HSE06": 6, "r²SCAN": 39, "PBEsol": 2}}, "VASP's_error_in_b_in_HSE06_percent": 3}}}, "about_the_shells": "No symmetry was imposed on the runs. The approximate point group has those of the crystal's operations that keep the nearby atoms within 0.07 Å (0.2 Å in a flexible network, if its bonds match), and the main spins and their couplings within 15%, in HSE06 or on a mesh if one was run. Spins and tensors are averaged over it, since the supercell and its k-point often have less symmetry than the defect. Where they split like nuclei by more than that, the group found is too low. A shell is the nuclei of one element that lie about as far from the defect's middle and whose principal values match within about 5% of the largest, by symmetry or by chance. Its values are their mean, and its place, neighbours and axis are those of one of them. Only the defect's own atoms, those with the most spin and the most strongly coupled are given, and none that lies nearly as close to the defect's image in the next cell. The values are for one frozen structure, whose spin can be gathered on fewer atoms than ESR finds. A real centre that hops or tunnels between like distortions shows their average, and one on another of the host's sites may differ.", "approximate_point_group": "C2v", "shells": [{"nucleus": "²⁹Si", "count": 2, "role": "the defect's own and the one with the most spin in HSE06", "place_Å": "0.00 -1.41 -1.41", "neighbours": "4 P at 2.28 to 2.31 Å", "spin_on_each_atom": {"HSE06": 0.169, "DD-PBE0": 0.159, "r²SCAN": 0.167, "PBEsol": 0.138, "PBEsol on the mesh": 0.145}, "spin_in_its_sphere_in_HSE06": {"s": 0.036, "p": 0.035, "d": 0.007}, "isotropic_a_MHz": {"HSE06": -341, "DD-PBE0": -320, "r²SCAN": -328, "PBEsol": -270, "PBEsol on the mesh": -260}, "axial_b_MHz": {"HSE06": -12.6, "DD-PBE0": -11.5, "r²SCAN": -13.0, "PBEsol": -9.47, "PBEsol on the mesh": -10.3}, "principal_values_in_HSE06_MHz": [-366, -333, -325], "axis_of_b_in_HSE06": "0.94 0.24 0.24"}, {"nucleus": "³¹P", "count": 1, "place_Å": "1.16 0.00 0.00", "from_the_nearest_atom_with_the_most_spin_Å": 2.3, "neighbours": "2 Si at 2.30 to 2.31 Å and 2 Ga at 2.42 Å", "spin_on_each_atom": {"HSE06": 0.131, "DD-PBE0": 0.124, "r²SCAN": 0.126, "PBEsol": 0.108, "PBEsol on the mesh": 0.11}, "spin_in_its_sphere_in_HSE06": {"s": 0.034, "p": 0.013, "d": 0.017}, "isotropic_a_MHz": {"HSE06": 749, "DD-PBE0": 698, "r²SCAN": 699, "PBEsol": 595, "PBEsol on the mesh": 646}, "axial_b_MHz": {"HSE06": -21.8, "DD-PBE0": -17.9, "r²SCAN": -22.5, "PBEsol": -11.7, "PBEsol on the mesh": -12.0}, "principal_values_in_HSE06_MHz": [792, 749, 705]}, {"nucleus": "³¹P", "count": 2, "place_Å": "1.25 2.75 2.75", "from_the_nearest_atom_with_the_most_spin_Å": 2.27, "neighbours": "1 Si at 2.27 Å and 3 Ga at 2.37 to 2.39 Å", "spin_on_each_atom": {"HSE06": 0.074, "DD-PBE0": 0.071, "r²SCAN": 0.071, "PBEsol": 0.064, "PBEsol on the mesh": 0.065}, "spin_in_its_sphere_in_HSE06": {"s": 0.012, "p": 0.018, "d": 0.007}, "isotropic_a_MHz": {"HSE06": 255, "DD-PBE0": 245, "r²SCAN": 249, "PBEsol": 221, "PBEsol on the mesh": 208}, "axial_b_MHz": {"HSE06": 14.6, "DD-PBE0": 13.7, "r²SCAN": 13.6, "PBEsol": 11.2, "PBEsol on the mesh": 12.2}, "principal_values_in_HSE06_MHz": [284, 245, 236], "axis_of_b_in_HSE06": "0.70 0.51 0.51"}, {"nucleus": "⁶⁹Ga", "count": 2, "place_Å": "-0.06 -4.14 -4.14", "from_the_nearest_atom_with_the_most_spin_Å": 3.86, "neighbours": "4 P at 2.34 to 2.37 Å", "spin_on_each_atom": {"HSE06": 0.045, "DD-PBE0": 0.043, "r²SCAN": 0.043, "PBEsol": 0.042, "PBEsol on the mesh": 0.038}, "spin_in_its_sphere_in_HSE06": {"s": 0.015, "p": 0.018, "d": 0.004}, "isotropic_a_MHz": {"HSE06": 237, "DD-PBE0": 238, "r²SCAN": 240, "PBEsol": 221, "PBEsol on the mesh": 184}, "axial_b_MHz": {"HSE06": 8.66, "DD-PBE0": 8.22, "r²SCAN": 8.87, "PBEsol": 7.36, "PBEsol on the mesh": 7.16}, "principal_values_in_HSE06_MHz": [255, 230, 227], "axis_of_b_in_HSE06": "0.86 0.36 0.36"}, {"nucleus": "³¹P", "count": 2, "place_Å": "1.32 -5.47 -5.48", "from_the_nearest_atom_with_the_most_spin_Å": 5.9, "neighbours": "4 Ga at 2.34 to 2.36 Å", "spin_on_each_atom": {"HSE06": 0.021, "DD-PBE0": 0.022, "r²SCAN": 0.023, "PBEsol": 0.022, "PBEsol on the mesh": 0.022}, "spin_in_its_sphere_in_HSE06": {"s": 0.004, "p": 0.005, "d": 0.002}, "isotropic_a_MHz": {"r²SCAN": 93.8, "PBEsol": 94.5, "PBEsol on the mesh": 71.2}, "axial_b_MHz": {"HSE06": 3.95, "DD-PBE0": 3.95, "r²SCAN": 4.15, "PBEsol": 3.55, "PBEsol on the mesh": 4.61}, "principal_values_in_HSE06_MHz": [97.6, 87.6, 83.9], "axis_of_b_in_HSE06": "0.80 -0.42 -0.42"}, {"nucleus": "⁶⁹Ga", "count": 2, "caution": "Some of these results are doubtful; see the notes after them.", "place_Å": "-0.05 -6.83 -6.83", "from_the_nearest_atom_with_the_most_spin_Å": 7.66, "neighbours": "4 P at 2.35 to 2.37 Å", "spin_on_each_atom": {"HSE06": 0.015, "DD-PBE0": 0.016, "r²SCAN": 0.016, "PBEsol": 0.017, "PBEsol on the mesh": 0.012}, "spin_in_its_sphere_in_HSE06": {"s": 0.005, "p": 0.005, "d": 0.002}, "isotropic_a_MHz": {"HSE06": 85.1, "DD-PBE0": 91.8, "r²SCAN": 89.5, "PBEsol": 95.0, "PBEsol on the mesh": 52.0}, "axial_b_MHz": {"HSE06": 2.51, "DD-PBE0": 2.56, "r²SCAN": 2.76, "PBEsol": 2.55, "PBEsol on the mesh": 1.59}, "principal_values_in_HSE06_MHz": [90.1, 83.1, 82.0], "axis_of_b_in_HSE06": "0.97 0.16 0.16", "notes_on_the_results": {"caution": ["Between the one k-point and the mesh, PBEsol differs by over a third in this shell's largest hyperfine coupling, so every method is rough there."]}}, {"nucleus": "⁶⁹Ga", "count": 4, "place_Å": "2.66 -1.36 -4.09", "from_the_nearest_atom_with_the_most_spin_Å": 3.78, "neighbours": "4 P at 2.35 to 2.39 Å", "spin_on_each_atom": {"HSE06": 0.003, "DD-PBE0": 0.003, "r²SCAN": 0.003, "PBEsol": 0.004, "PBEsol on the mesh": 0.004}, "spin_in_its_sphere_in_HSE06": {"p": -0.001, "d": 0.001}, "isotropic_a_MHz": {"HSE06": 15.3, "DD-PBE0": 16.7, "r²SCAN": 19.7, "PBEsol": 19.8, "PBEsol on the mesh": 17.8}, "axial_b_MHz": {"HSE06": -0.64, "DD-PBE0": -0.58, "r²SCAN": -0.62, "PBEsol": -0.51, "PBEsol on the mesh": -0.54}, "principal_values_in_HSE06_MHz": [16.1, 15.7, 14.0], "axis_of_b_in_HSE06": "0.41 0.70 -0.58"}, {"nucleus": "⁶⁹Ga", "count": 2, "place_Å": "2.69 4.10 -4.10", "from_the_nearest_atom_with_the_most_spin_Å": 6.69, "neighbours": "4 P at 2.36 to 2.37 Å", "spin_on_each_atom": {"HSE06": 0.001, "DD-PBE0": 0.001, "r²SCAN": 0.001, "PBEsol": 0.001, "PBEsol on the mesh": 0.001}, "spin_in_its_sphere_in_HSE06": {"s": 0.001}, "isotropic_a_MHz": {"PBEsol": 12.8, "PBEsol on the mesh": 9.85}, "axial_b_MHz": {"HSE06": 0.19, "DD-PBE0": 0.19, "r²SCAN": 0.21, "PBEsol": 0.17, "PBEsol on the mesh": 0.19}, "principal_values_in_HSE06_MHz": [8.92, 8.36, 8.34], "axis_of_b_in_HSE06": "-0.08 -0.70 0.70"}], "agreement_between_methods": {"about": "Each is against HSE06. The overlap is 1 − Σ|s − s′|/Σ(|s| + |s′|) over all atoms, and is 1 where their spins are the same. The counts and the mean are over the shells above that have a principal value of 5 MHz or more in HSE06, and the mean is of the changes' sizes, in the principal value whose axis lies nearest to that of HSE06's largest.", "DD-PBE0": {"overlap_of_the_atoms'_spins": 0.97, "shells_with_the_same_sign_of_a": "8 of 8", "same_strongest_shell": true, "mean_change_in_the_largest_principal_value_percent": 7}, "r²SCAN": {"overlap_of_the_atoms'_spins": 0.97, "shells_with_the_same_sign_of_a": "8 of 8", "same_strongest_shell": true, "mean_change_in_the_largest_principal_value_percent": 9}, "PBEsol": {"overlap_of_the_atoms'_spins": 0.89, "shells_with_the_same_sign_of_a": "8 of 8", "same_strongest_shell": true, "mean_change_in_the_largest_principal_value_percent": 19}}, "host_crystal": {"space_group": "F-43m", "primitive_cell_Å": ["2.7260 -2.7260 0.0000", "-2.7260 0.0000 -2.7260", "2.7260 2.7260 0.0000"], "supercell_matrix": [[-3, -6, -3], [-3, 0, 3], [-3, 0, -3]], "nearest_image_Å": 16.4}, "run_times": ["a rough start in PBEsol or PBEsol+U, an HSE06 relaxation, and the couplings in HSE06 and then in the three other methods, and in PBEsol on a mesh, in VASP (216 atoms): 4,642 s on 32 vCPUs (AMD EPYC)."]}